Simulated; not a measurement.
{"formula": "K3BiNi2O6", "space_group": "C2/m", "property": "magnetic ordering temperature, exchange couplings and magnons", "method": {"name": "r²SCAN+U (U = 2.4 eV on Ni) fit to collinear orders' energies, with a classical Monte Carlo", "program": "The DFT code and UppASD 6.0.2", "known_error": "On oxides and fluorides with a U it was mostly too low, and came within a quarter of the measured ordering temperature for 7 of 9 in our first test but only 1 of 11 in a second, where it gave 0.1 to 2 times the measured one, and it was far too high for a ferromagnetic iodide."}, "notes": ["These values belong to the calculated collinear order, which may well not be the real one, and another order would have others.", "The couplings are from the energies of collinear orders, with the relaxed crystal held. 19 runs were made, in cells of up to 24 atoms. The k-meshes have 30 to 64 points.", "The model leaves out anisotropy, which can hold a collinear order against a small gain.", "The Curie–Weiss temperature is much rougher than an ordering temperature, and can have the wrong sign where couplings compete.", "A coupling's neighbours are the number of such pairs that an atom of its first site has, on average.", "With the same couplings, quantum spins S would have mean-field and Curie–Weiss temperatures (S + 1)/S times as large as these classical ones.", "With a U the couplings and magnons may still be too strong. Classical spins order too low, which can hide that in the temperature.", "The values leave out spin–orbit coupling.", "The remaining notes are on the crystal's structure and ground state.", "In our tests on oxides of divalent Mn or Ni, the gap in r²SCAN with a U was mostly too narrow, by up to 1.8 eV.", "r²SCAN+U can choose the wrong magnetic order, or give one to a crystal that really has none."], "caution": "Some of these results are doubtful; see the notes after them.", "structure": {"cell": {"a": 5.535, "b": 9.598, "c": 6.297, "beta": 106.87}, "sites": [["K", "2a", 0, 0, 0], ["K", "4g", 0, 0.3258, 0], ["Bi", "2d", 0, 0.5, 0.5], ["Ni", "4h", 0, 0.1665, 0.5], ["O", "4i", 0.2292, 0, 0.6831], ["O", "8j", 0.2263, 0.3341, 0.6802]], "relaxed_in": "r²SCAN+U (U = 2.4 eV on Ni)", "starting_structure": "a calculated one from the Alexandria database"}, "values": {"neel_temperature_K": null, "mean_field_temperature_K": null, "curie_weiss_temperature_K": 11, "model_keeps_the_order": false, "magnon_bandwidth_meV": null, "mean_spins_with_what_they_induce_μB": {"Ni": 2.0}, "chief_couplings": [{"pair": "Ni–Ni", "distance_Å": 3.2, "neighbours": 1, "spins": "parallel", "J_meV": 1.88}, {"pair": "Ni–Ni", "distance_Å": 3.2, "neighbours": 2, "spins": "half opposed", "J_meV": 1.78}, {"pair": "Ni–Ni", "distance_Å": 5.54, "neighbours": 2, "spins": "opposed", "J_meV": -0.08}, {"pair": "Ni–Ni", "distance_Å": 5.54, "neighbours": 4, "spins": "half opposed", "J_meV": -0.07}, {"pair": "Ni–Ni", "distance_Å": 6.31, "neighbours": 2, "spins": "half opposed", "J_meV": 0.01}, {"pair": "Ni–Ni", "distance_Å": 6.39, "neighbours": 2, "spins": "opposed", "J_meV": -1.01}, {"pair": "Ni–Ni", "distance_Å": 7.07, "neighbours": 4, "spins": "half opposed", "J_meV": -0.03}]}, "ground_state": {"method": "r²SCAN+U", "program": "dft", "energy_above_hull_meV_per_atom": 4, "magnetic_order": "antiferromagnetic"}, "notes_on_the_results": {"notes": ["They are fitted to E = −Σ J e·e over pairs of unit vectors, so a positive J favours parallel spins. There are 9 couplings, out to 7.1 Å, which take in those of longer bonds. Of the couplings, 1 is too small to tell from none, and taken as none. The fit has no separate term for one bond within that reach, at 6.40 Å, so its coupling is either missing or taken in by others. The fit misses the energies by 0.01 meV per spin, where those energies span 4.0 meV per spin.", "All of one atom's couplings add up to: Ni +4.06 meV. In such a sum each counts as positive where it favours this order. In the model, parallel spins lie 0.60 meV per spin above this order, with the structure held.", "Cooled in UppASD, the model ends in a spiral or canted state, 0.32 meV per spin below this order. That gain is 13.7% of the cooled state's energy. In that state the Ni–Ni pairs at 3.20 Å that are opposed in this order have a mean cosine of +0.39, and the Ni–Ni pairs at 3.20 Å that are parallel in this order have a mean cosine of +0.70.", "In a classical Monte Carlo (UppASD) the cooled state orders at 5.5 K, against 18 K in mean field. Since that state isn't the collinear order that was calculated, neither of its temperatures is given as a value. In one direction its order has next to no stiffness, since its layers or chains are hardly coupled or since couplings cancel, and a lone layer or chain of such spins never quite orders. So the Monte Carlo's figure is only an estimate: the temperature at which the order spreads across the finite sample that was simulated, or across one of its layers. Whether and where the real crystal orders would depend on its anisotropy and on quantum fluctuations, which are left out."]}, "run_times": {"this_property": ["r²SCAN+U single point, 8 runs (24 atoms, 32 k-points, spin-polarised): 13 to 28 s each on 16 vCPUs (Intel Xeon), summing to 2.7 min.", "r²SCAN+U single point, 11 runs (spin-polarised): from 21 s (12 atoms, 4×4×4 k-mesh) to 39 s (24 atoms, 32 k-points) on 4 vCPUs (Intel Xeon), summing to 5.8 min.", "UppASD, classical Heisenberg Monte Carlo temperature scan with the model's ground state (4 spins and 34 couplings per cell, supercells of some thousands of spins): 2.7 min on 16 vCPUs (AMD EPYC).", "Together these used 1.8 vCPU-hours."]}}